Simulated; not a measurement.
{"formula": "BaLa2FeN4", "space_group": "Cmcm", "property": "Bader charges", "method": {"name": "r²SCAN, with Bader's analysis of the density", "program": "our DFT code", "known_error": "In our tests on over 100 crystals, our DFT code's and VASP's mean charges of an element differed by 0.01 e in the median, and by about 0.3 e at most, in perchlorates, where our DFT code's match a calculation with all the electrons."}, "notes": ["Sites are numbered by element in the order of the structure's list, and are given only where an element's atoms differ by 0.05 e or more.", "A Bader charge is not an oxidation state: in a salt it's usually smaller, and in an alloy it also counts how the atoms share the space.", "Our own script averages the atoms' charges, and gives any maximum of the density on a bond between two like atoms of a non-metal or metalloid to those atoms.", "Electrons between the atoms, as in an electride, count as an atom's unless the density has a maximum there.", "The remaining notes are on the crystal's structure and ground state.", "r²SCAN can give a metal moments that are too large, or that the real one lacks, and can choose the wrong order."], "caution": "The crystal's structure or ground state is in some doubt; see the notes after the results.", "structure": {"cell": {"a": 3.634, "b": 12.585, "c": 12.406}, "sites": [["Ba", "4c", 0, 0.102, 0.25], ["La", "8f", 0, 0.369, 0.045], ["Fe", "4c", 0, 0.8168, 0.25], ["N", "4a", 0, 0, 0], ["N", "4c", 0, 0.3781, 0.25], ["N", "8f", 0, 0.2594, 0.6258]], "relaxed_in": "r²SCAN", "starting_structure": "a calculated one from the Alexandria database"}, "values": {"mean_charges_e": {"Ba": 1.39, "La": 1.83, "Fe": 1.27, "N": -1.58}, "charges_of_unlike_sites_e": {"N1": -1.79, "N2": -1.48, "N3": -1.53}, "mean_basin_volumes_Å3": {"Ba": 26.4, "La": 19.6, "Fe": 9.8, "N": 16.6}}, "ground_state": {"method": "r²SCAN", "program": "our DFT code", "energy_above_hull_meV_per_atom": 86, "magnetic_order": "antiferromagnetic"}, "notes_on_the_results": {"notes": ["The remaining notes are on the crystal's structure and ground state.", "The ground state's bands, in r²SCAN, touch or overlap only slightly, and that functional can close a real gap."]}, "run_times": {"this_property": ["Our DFT code, r²SCAN single point with Bader charges (32 atoms, 168 k-points, spin-polarised): 74 s on 16 vCPUs (AMD EPYC)."]}}